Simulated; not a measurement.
{"series": "A free film of Hf0.5Zr0.5O2, 6 layers of cations thick, with 4 in each, at its crystal's own lattice, doped with 1 × (2 N for O and 1 O vacancy) in the cell", "what_changes": "the phase and its face", "about": "These values are gathered from the members' own records, and the series may have further members that aren't given here. A pair of members is compared in the methods that have both. The methods disagree on it if two put it in opposite orders, each by more than any stated margin, and it's otherwise too close to tell if one is within that margin. Signs are counted likewise. A percentage is null where the mean size is within the margin. Agreement between methods doesn't show that they're right.", "quantities": [{"quantity": "the segregation energy from the middle to the top layer, in eV for each atom of the first-named dopant", "methods_and_checks": ["Single points, in VASP unless another code is named, on r²SCAN+rVV10 structures that the learned potential PET-MAD searched, at 0 K with static nuclei. One-shot HSE06 is HSE06's energy and levels on r²SCAN+rVV10's orbitals, without self-consistency. Each member is in the lowest form that was found to keep its phase and its dopants' depth, and their sites in those needn't be alike. r²SCAN+rVV10's segregation energies, against 4 estimated from annealed surfaces (Y in ZrO2 and Al2O3, Ca in MgO and Mg in Al2O3): 143% off on average (our mark is 50%), and 3 are too large in size; 4 of 4 have the right sign. This missed our marks. Their trends across dopants, and the solution energies, are unchecked. A search with twice the effort, from another seed, found a lower form, by over 0.05 eV a cell, in 3 of 35 of the dopants' depths that keep their phase. The largest gain was 1.05 eV a cell, or 70% of their mean solution energy."], "members": [{"member": "antipolar orthorhombic (Pbca), (001)", "note": "Its record lists doubts. With the dopants in the second layer, the O vacancy has ended at or partly at the top face, so the values there include its own segregation. With the dopants in the middle, the bonds of a face's layer change by 0.45 Å, though the film passes our mark, so the values that count from it include that rearrangement. Both faces are grooved, as each outer plane has only half of its cations, in ridges. The layers here are equal groups of cations in order of height, so the top one is the ridge and half of the plane under it, and the second has the rest of that plane and half of the next. The middle has that one's other half, so a dopant there can lie as near a face as one in the second layer. Depths count from halfway up the ridge.", "r²SCAN+rVV10": -1.03, "r²SCAN": -1.005, "PBEsol": -0.982, "LDA": -1.022, "one-shot HSE06": -1.004}, {"member": "monoclinic (P2₁/c), (-111)", "note": "Its record lists doubts. With the dopants in the second layer, the O vacancy has ended at or partly at the top face, so the values there include its own segregation.", "r²SCAN+rVV10": -0.519, "r²SCAN": -0.489, "PBEsol": -0.473, "LDA": -0.507, "one-shot HSE06": -0.465}, {"member": "monoclinic (P2₁/c), (001)", "note": "Its record lists doubts. With the dopants in the second layer, the O vacancy has ended at or partly at the top face, so the values there include its own segregation.", "r²SCAN+rVV10": -0.652, "r²SCAN": -0.632, "PBEsol": -0.647, "LDA": -0.722, "one-shot HSE06": -0.675}, {"member": "monoclinic (P2₁/c), (111)", "note": "Its record lists doubts.", "r²SCAN+rVV10": -0.599, "r²SCAN": -0.553, "PBEsol": -0.533, "LDA": -0.605, "one-shot HSE06": -0.521}, {"member": "polar orthorhombic (Pca2₁), (001), with 2 × (OH⁻ added on the polarisation's positive face and H⁺ added on its negative one)", "note": "Its record lists doubts. With the dopants in the middle, the bonds of a face's layer change by 0.39 Å, though the film passes our mark, so the values that count from it include that rearrangement. Its top is the polarisation's negative face.", "r²SCAN+rVV10": -0.997, "r²SCAN": -0.966, "PBEsol": -0.923, "LDA": -1.001, "one-shot HSE06": -0.917}, {"member": "polar orthorhombic (Pca2₁), (010)", "note": "Its record lists doubts. With the dopants in the middle, the bonds of a face's layer change by 0.31 Å, though the film passes our mark, so the values that count from it include that rearrangement.", "r²SCAN+rVV10": -0.154, "r²SCAN": -0.112, "PBEsol": -0.111, "LDA": -0.19, "one-shot HSE06": -0.09}, {"member": "polar orthorhombic (Pca2₁), (100)", "note": "Its record lists doubts. With the dopants in the middle, the bonds of a face's layer change by 0.31 Å, though the film passes our mark, so the values that count from it include that rearrangement.", "r²SCAN+rVV10": -0.375, "r²SCAN": -0.398, "PBEsol": -0.359, "LDA": -0.339, "one-shot HSE06": -0.478}, {"member": "polar orthorhombic (Pca2₁), (111), with 1 × (OH⁻ added on the polarisation's positive face and H⁺ added on its negative one)", "note": "Its record lists doubts. Its top is the polarisation's negative face.", "r²SCAN+rVV10": -0.774, "r²SCAN": -0.767, "PBEsol": -0.603, "LDA": -0.577, "one-shot HSE06": -0.686}, {"member": "tetragonal (P4₂/nmc), (101)", "note": "Its record lists doubts. With the dopants in the middle, the bonds of a face's layer change by 0.37 Å, though the film passes our mark, so the values that count from it include that rearrangement.", "r²SCAN+rVV10": -0.307, "r²SCAN": -0.319, "PBEsol": -0.27, "LDA": -0.257, "one-shot HSE06": -0.295}], "agreement": {"margin": 0.03, "all methods": {"on_each_member's_sign": {"agree": 9, "disagree": 0}, "on_each_pair's_order": {"agree": 32, "disagree": 1, "too_close_to_tell": 3}}, "r²SCAN against r²SCAN+rVV10": {"on_each_member's_sign": {"agree": 9, "disagree": 0}, "on_each_pair's_order": {"agree": 36, "disagree": 0}, "mean_difference": 0.0184, "mean_absolute_difference_as_percent_of_the_mean_size": 4.4, "mean_absolute_difference_in_changes_between_members_as_percent_of_their_mean_size": 7.6}, "PBEsol against r²SCAN+rVV10": {"on_each_member's_sign": {"agree": 9, "disagree": 0}, "on_each_pair's_order": {"agree": 35, "disagree": 1}, "mean_difference": 0.0562, "mean_absolute_difference_as_percent_of_the_mean_size": 9.4, "mean_absolute_difference_in_changes_between_members_as_percent_of_their_mean_size": 13.9}, "LDA against r²SCAN+rVV10": {"on_each_member's_sign": {"agree": 9, "disagree": 0}, "on_each_pair's_order": {"agree": 33, "disagree": 1, "too_close_to_tell": 2}, "mean_difference": 0.0208, "mean_absolute_difference_as_percent_of_the_mean_size": 7.7, "mean_absolute_difference_in_changes_between_members_as_percent_of_their_mean_size": 21.9}, "one-shot HSE06 against r²SCAN+rVV10": {"on_each_member's_sign": {"agree": 9, "disagree": 0}, "on_each_pair's_order": {"agree": 34, "disagree": 0, "too_close_to_tell": 2}, "mean_difference": 0.0307, "mean_absolute_difference_as_percent_of_the_mean_size": 9.8, "mean_absolute_difference_in_changes_between_members_as_percent_of_their_mean_size": 19.1}}}, {"quantity": "the segregation energy from the middle to the second layer, in eV for each atom of the first-named dopant", "methods_and_checks": ["Single points, in VASP unless another code is named, on r²SCAN+rVV10 structures that the learned potential PET-MAD searched, at 0 K with static nuclei. One-shot HSE06 is HSE06's energy and levels on r²SCAN+rVV10's orbitals, without self-consistency. Each member is in the lowest form that was found to keep its phase and its dopants' depth, and their sites in those needn't be alike. r²SCAN+rVV10's segregation energies, against 4 estimated from annealed surfaces (Y in ZrO2 and Al2O3, Ca in MgO and Mg in Al2O3): 143% off on average (our mark is 50%), and 3 are too large in size; 4 of 4 have the right sign. This missed our marks. Their trends across dopants, and the solution energies, are unchecked. A search with twice the effort, from another seed, found a lower form, by over 0.05 eV a cell, in 3 of 35 of the dopants' depths that keep their phase. The largest gain was 1.05 eV a cell, or 70% of their mean solution energy."], "members": [{"member": "antipolar orthorhombic (Pbca), (001)", "note": "Its record lists doubts. With the dopants in the second layer, the O vacancy has ended at or partly at the top face, so the values there include its own segregation. With the dopants in the middle, the bonds of a face's layer change by 0.45 Å, though the film passes our mark, so the values that count from it include that rearrangement. Both faces are grooved, as each outer plane has only half of its cations, in ridges. The layers here are equal groups of cations in order of height, so the top one is the ridge and half of the plane under it, and the second has the rest of that plane and half of the next. The middle has that one's other half, so a dopant there can lie as near a face as one in the second layer. Depths count from halfway up the ridge.", "r²SCAN+rVV10": -0.533, "r²SCAN": -0.549, "PBEsol": -0.547, "LDA": -0.536, "one-shot HSE06": -0.589}, {"member": "monoclinic (P2₁/c), (-111)", "note": "Its record lists doubts. With the dopants in the second layer, the O vacancy has ended at or partly at the top face, so the values there include its own segregation.", "r²SCAN+rVV10": -0.492, "r²SCAN": -0.434, "PBEsol": -0.436, "LDA": -0.543, "one-shot HSE06": -0.423}, {"member": "monoclinic (P2₁/c), (001)", "note": "Its record lists doubts. With the dopants in the second layer, the O vacancy has ended at or partly at the top face, so the values there include its own segregation.", "r²SCAN+rVV10": -0.339, "r²SCAN": -0.316, "PBEsol": -0.314, "LDA": -0.374, "one-shot HSE06": -0.348}, {"member": "monoclinic (P2₁/c), (111)", "note": "Its record lists doubts.", "r²SCAN+rVV10": -0.395, "r²SCAN": -0.381, "PBEsol": -0.365, "LDA": -0.36, "one-shot HSE06": -0.373}, {"member": "polar orthorhombic (Pca2₁), (010)", "note": "Its record lists doubts. With the dopants in the middle, the bonds of a face's layer change by 0.31 Å, though the film passes our mark, so the values that count from it include that rearrangement.", "r²SCAN+rVV10": -0.142, "r²SCAN": -0.116, "PBEsol": -0.109, "LDA": -0.122, "one-shot HSE06": -0.087}, {"member": "polar orthorhombic (Pca2₁), (100)", "note": "Its record lists doubts. With the dopants in the middle, the bonds of a face's layer change by 0.31 Å, though the film passes our mark, so the values that count from it include that rearrangement.", "r²SCAN+rVV10": -0.199, "r²SCAN": -0.186, "PBEsol": -0.203, "LDA": -0.218, "one-shot HSE06": -0.241}, {"member": "tetragonal (P4₂/nmc), (101)", "note": "Its record lists doubts. With the dopants in the middle, the bonds of a face's layer change by 0.37 Å, though the film passes our mark, so the values that count from it include that rearrangement.", "r²SCAN+rVV10": -0.557, "r²SCAN": -0.557, "PBEsol": -0.543, "LDA": -0.562, "one-shot HSE06": -0.555}], "agreement": {"margin": 0.03, "all methods": {"on_each_member's_sign": {"agree": 7, "disagree": 0}, "on_each_pair's_order": {"agree": 17, "disagree": 0, "too_close_to_tell": 4}}, "r²SCAN against r²SCAN+rVV10": {"on_each_member's_sign": {"agree": 7, "disagree": 0}, "on_each_pair's_order": {"agree": 20, "disagree": 0, "too_close_to_tell": 1}, "mean_difference": 0.0169, "mean_absolute_difference_as_percent_of_the_mean_size": 5.6, "mean_absolute_difference_in_changes_between_members_as_percent_of_their_mean_size": 13.7}, "PBEsol against r²SCAN+rVV10": {"on_each_member's_sign": {"agree": 7, "disagree": 0}, "on_each_pair's_order": {"agree": 20, "disagree": 0, "too_close_to_tell": 1}, "mean_difference": 0.02, "mean_absolute_difference_as_percent_of_the_mean_size": 6.6, "mean_absolute_difference_in_changes_between_members_as_percent_of_their_mean_size": 14.5}, "LDA against r²SCAN+rVV10": {"on_each_member's_sign": {"agree": 7, "disagree": 0}, "on_each_pair's_order": {"agree": 17, "disagree": 0, "too_close_to_tell": 4}, "mean_difference": -0.00829, "mean_absolute_difference_as_percent_of_the_mean_size": 6.3, "mean_absolute_difference_in_changes_between_members_as_percent_of_their_mean_size": 18.6}, "one-shot HSE06 against r²SCAN+rVV10": {"on_each_member's_sign": {"agree": 7, "disagree": 0}, "on_each_pair's_order": {"agree": 19, "disagree": 0, "too_close_to_tell": 2}, "mean_difference": 0.00586, "mean_absolute_difference_as_percent_of_the_mean_size": 9.6, "mean_absolute_difference_in_changes_between_members_as_percent_of_their_mean_size": 29.0}}}, {"quantity": "the segregation energy from the second to the top layer, in eV for each atom of the first-named dopant", "methods_and_checks": ["Single points, in VASP unless another code is named, on r²SCAN+rVV10 structures that the learned potential PET-MAD searched, at 0 K with static nuclei. One-shot HSE06 is HSE06's energy and levels on r²SCAN+rVV10's orbitals, without self-consistency. Each member is in the lowest form that was found to keep its phase and its dopants' depth, and their sites in those needn't be alike. r²SCAN+rVV10's segregation energies, against 4 estimated from annealed surfaces (Y in ZrO2 and Al2O3, Ca in MgO and Mg in Al2O3): 143% off on average (our mark is 50%), and 3 are too large in size; 4 of 4 have the right sign. This missed our marks. Their trends across dopants, and the solution energies, are unchecked. A search with twice the effort, from another seed, found a lower form, by over 0.05 eV a cell, in 3 of 35 of the dopants' depths that keep their phase. The largest gain was 1.05 eV a cell, or 70% of their mean solution energy."], "members": [{"member": "antipolar orthorhombic (Pbca), (001)", "note": "Its record lists doubts. With the dopants in the second layer, the O vacancy has ended at or partly at the top face, so the values there include its own segregation. With the dopants in the middle, the bonds of a face's layer change by 0.45 Å, though the film passes our mark, so the values that count from it include that rearrangement. Both faces are grooved, as each outer plane has only half of its cations, in ridges. The layers here are equal groups of cations in order of height, so the top one is the ridge and half of the plane under it, and the second has the rest of that plane and half of the next. The middle has that one's other half, so a dopant there can lie as near a face as one in the second layer. Depths count from halfway up the ridge.", "r²SCAN+rVV10": -0.497, "r²SCAN": -0.456, "PBEsol": -0.435, "LDA": -0.486, "one-shot HSE06": -0.416}, {"member": "monoclinic (P2₁/c), (-111)", "note": "Its record lists doubts. With the dopants in the second layer, the O vacancy has ended at or partly at the top face, so the values there include its own segregation.", "r²SCAN+rVV10": -0.027, "r²SCAN": -0.054, "PBEsol": -0.036, "LDA": 0.036, "one-shot HSE06": -0.041}, {"member": "monoclinic (P2₁/c), (001)", "note": "Its record lists doubts. With the dopants in the second layer, the O vacancy has ended at or partly at the top face, so the values there include its own segregation.", "r²SCAN+rVV10": -0.313, "r²SCAN": -0.317, "PBEsol": -0.333, "LDA": -0.348, "one-shot HSE06": -0.327}, {"member": "monoclinic (P2₁/c), (111)", "note": "Its record lists doubts.", "r²SCAN+rVV10": -0.205, "r²SCAN": -0.172, "PBEsol": -0.168, "LDA": -0.245, "one-shot HSE06": -0.148}, {"member": "polar orthorhombic (Pca2₁), (010)", "note": "Its record lists doubts. With the dopants in the middle, the bonds of a face's layer change by 0.31 Å, though the film passes our mark, so the values that count from it include that rearrangement.", "r²SCAN+rVV10": -0.012, "r²SCAN": 0.004, "PBEsol": -0.002, "LDA": -0.068, "one-shot HSE06": -0.003}, {"member": "polar orthorhombic (Pca2₁), (100)", "note": "Its record lists doubts. With the dopants in the middle, the bonds of a face's layer change by 0.31 Å, though the film passes our mark, so the values that count from it include that rearrangement.", "r²SCAN+rVV10": -0.176, "r²SCAN": -0.212, "PBEsol": -0.156, "LDA": -0.121, "one-shot HSE06": -0.237}, {"member": "tetragonal (P4₂/nmc), (101)", "note": "Its record lists doubts. With the dopants in the middle, the bonds of a face's layer change by 0.37 Å, though the film passes our mark, so the values that count from it include that rearrangement.", "r²SCAN+rVV10": 0.25, "r²SCAN": 0.239, "PBEsol": 0.272, "LDA": 0.304, "one-shot HSE06": 0.259}], "agreement": {"margin": 0.03, "all methods": {"on_each_member's_sign": {"agree": 5, "disagree": 1, "too_close_to_tell": 1}, "on_each_pair's_order": {"agree": 19, "disagree": 2}}, "r²SCAN against r²SCAN+rVV10": {"on_each_member's_sign": {"agree": 5, "disagree": 0, "too_close_to_tell": 2}, "on_each_pair's_order": {"agree": 19, "disagree": 0, "too_close_to_tell": 2}, "mean_difference": 0.00171, "mean_absolute_difference_as_percent_of_the_mean_size": 11.4, "mean_absolute_difference_in_changes_between_members_as_percent_of_their_mean_size": 12.5}, "PBEsol against r²SCAN+rVV10": {"on_each_member's_sign": {"agree": 5, "disagree": 0, "too_close_to_tell": 2}, "on_each_pair's_order": {"agree": 19, "disagree": 0, "too_close_to_tell": 2}, "mean_difference": 0.0174, "mean_absolute_difference_as_percent_of_the_mean_size": 12.2, "mean_absolute_difference_in_changes_between_members_as_percent_of_their_mean_size": 11.6}, "LDA against r²SCAN+rVV10": {"on_each_member's_sign": {"agree": 5, "disagree": 0, "too_close_to_tell": 2}, "on_each_pair's_order": {"agree": 19, "disagree": 0, "too_close_to_tell": 2}, "mean_difference": 0.00743, "mean_absolute_difference_as_percent_of_the_mean_size": 21.2, "mean_absolute_difference_in_changes_between_members_as_percent_of_their_mean_size": 21.1}, "one-shot HSE06 against r²SCAN+rVV10": {"on_each_member's_sign": {"agree": 5, "disagree": 0, "too_close_to_tell": 2}, "on_each_pair's_order": {"agree": 19, "disagree": 0, "too_close_to_tell": 2}, "mean_difference": 0.00957, "mean_absolute_difference_as_percent_of_the_mean_size": 16.6, "mean_absolute_difference_in_changes_between_members_as_percent_of_their_mean_size": 19.6}}}, {"quantity": "the solution energy in the middle, against free NH3 and H2O at 0 K, in eV for each atom of the first-named dopant", "methods_and_checks": ["Single points, in VASP unless another code is named, on r²SCAN+rVV10 structures that the learned potential PET-MAD searched, at 0 K with static nuclei. One-shot HSE06 is HSE06's energy and levels on r²SCAN+rVV10's orbitals, without self-consistency. Each member is in the lowest form that was found to keep its phase and its dopants' depth, and their sites in those needn't be alike. r²SCAN+rVV10's segregation energies, against 4 estimated from annealed surfaces (Y in ZrO2 and Al2O3, Ca in MgO and Mg in Al2O3): 143% off on average (our mark is 50%), and 3 are too large in size; 4 of 4 have the right sign. This missed our marks. Their trends across dopants, and the solution energies, are unchecked. A search with twice the effort, from another seed, found a lower form, by over 0.05 eV a cell, in 3 of 35 of the dopants' depths that keep their phase. The largest gain was 1.05 eV a cell, or 70% of their mean solution energy."], "members": [{"member": "antipolar orthorhombic (Pbca), (001)", "note": "Its record lists doubts. With the dopants in the second layer, the O vacancy has ended at or partly at the top face, so the values there include its own segregation. With the dopants in the middle, the bonds of a face's layer change by 0.45 Å, though the film passes our mark, so the values that count from it include that rearrangement. Both faces are grooved, as each outer plane has only half of its cations, in ridges. The layers here are equal groups of cations in order of height, so the top one is the ridge and half of the plane under it, and the second has the rest of that plane and half of the next. The middle has that one's other half, so a dopant there can lie as near a face as one in the second layer. Depths count from halfway up the ridge.", "r²SCAN+rVV10": 3.182, "r²SCAN": 3.115, "PBEsol": 2.834, "LDA": 3.057, "one-shot HSE06": 2.856}, {"member": "monoclinic (P2₁/c), (-111)", "note": "Its record lists doubts. With the dopants in the second layer, the O vacancy has ended at or partly at the top face, so the values there include its own segregation.", "r²SCAN+rVV10": 3.319, "r²SCAN": 3.241, "PBEsol": 2.943, "LDA": 3.198, "one-shot HSE06": 2.99}, {"member": "monoclinic (P2₁/c), (001)", "note": "Its record lists doubts. With the dopants in the second layer, the O vacancy has ended at or partly at the top face, so the values there include its own segregation.", "r²SCAN+rVV10": 3.287, "r²SCAN": 3.222, "PBEsol": 2.913, "LDA": 3.148, "one-shot HSE06": 2.989}, {"member": "monoclinic (P2₁/c), (111)", "note": "Its record lists doubts.", "r²SCAN+rVV10": 3.324, "r²SCAN": 3.243, "PBEsol": 2.949, "LDA": 3.206, "one-shot HSE06": 2.991}, {"member": "polar orthorhombic (Pca2₁), (001), with 2 × (OH⁻ added on the polarisation's positive face and H⁺ added on its negative one)", "note": "Its record lists doubts. With the dopants in the middle, the bonds of a face's layer change by 0.39 Å, though the film passes our mark, so the values that count from it include that rearrangement. Its top is the polarisation's negative face.", "r²SCAN+rVV10": 3.033, "r²SCAN": 2.946, "PBEsol": 2.684, "LDA": 2.968, "one-shot HSE06": 2.698}, {"member": "polar orthorhombic (Pca2₁), (010)", "note": "Its record lists doubts. With the dopants in the middle, the bonds of a face's layer change by 0.31 Å, though the film passes our mark, so the values that count from it include that rearrangement.", "r²SCAN+rVV10": 2.836, "r²SCAN": 2.763, "PBEsol": 2.484, "LDA": 2.742, "one-shot HSE06": 2.542}, {"member": "polar orthorhombic (Pca2₁), (100)", "note": "Its record lists doubts. With the dopants in the middle, the bonds of a face's layer change by 0.31 Å, though the film passes our mark, so the values that count from it include that rearrangement.", "r²SCAN+rVV10": 3.351, "r²SCAN": 3.282, "PBEsol": 2.924, "LDA": 3.127, "one-shot HSE06": 3.021}, {"member": "polar orthorhombic (Pca2₁), (111), with 1 × (OH⁻ added on the polarisation's positive face and H⁺ added on its negative one)", "note": "Its record lists doubts. Its top is the polarisation's negative face.", "r²SCAN+rVV10": 3.211, "r²SCAN": 3.154, "PBEsol": 2.817, "LDA": 2.998, "one-shot HSE06": 2.893}, {"member": "tetragonal (P4₂/nmc), (101)", "note": "Its record lists doubts. With the dopants in the middle, the bonds of a face's layer change by 0.37 Å, though the film passes our mark, so the values that count from it include that rearrangement.", "r²SCAN+rVV10": 2.971, "r²SCAN": 2.891, "PBEsol": 2.637, "LDA": 2.909, "one-shot HSE06": 2.645}], "agreement": {"margin": 0.03, "all methods": {"on_each_member's_sign": {"agree": 9, "disagree": 0}, "on_each_pair's_order": {"agree": 28, "disagree": 3, "too_close_to_tell": 5}}, "r²SCAN against r²SCAN+rVV10": {"on_each_member's_sign": {"agree": 9, "disagree": 0}, "on_each_pair's_order": {"agree": 31, "disagree": 0, "too_close_to_tell": 5}, "mean_difference": -0.073, "mean_absolute_difference_as_percent_of_the_mean_size": 2.3, "mean_absolute_difference_in_changes_between_members_as_percent_of_their_mean_size": 5.3}, "PBEsol against r²SCAN+rVV10": {"on_each_member's_sign": {"agree": 9, "disagree": 0}, "on_each_pair's_order": {"agree": 30, "disagree": 0, "too_close_to_tell": 6}, "mean_difference": -0.37, "mean_absolute_difference_as_percent_of_the_mean_size": 11.7, "mean_absolute_difference_in_changes_between_members_as_percent_of_their_mean_size": 15.5}, "LDA against r²SCAN+rVV10": {"on_each_member's_sign": {"agree": 9, "disagree": 0}, "on_each_pair's_order": {"agree": 30, "disagree": 1, "too_close_to_tell": 5}, "mean_difference": -0.129, "mean_absolute_difference_as_percent_of_the_mean_size": 4.1, "mean_absolute_difference_in_changes_between_members_as_percent_of_their_mean_size": 31.3}, "one-shot HSE06 against r²SCAN+rVV10": {"on_each_member's_sign": {"agree": 9, "disagree": 0}, "on_each_pair's_order": {"agree": 31, "disagree": 0, "too_close_to_tell": 5}, "mean_difference": -0.321, "mean_absolute_difference_as_percent_of_the_mean_size": 10.1, "mean_absolute_difference_in_changes_between_members_as_percent_of_their_mean_size": 7.8}}}, {"quantity": "the solution energy in the top layer, against free NH3 and H2O at 0 K, in eV for each atom of the first-named dopant", "methods_and_checks": ["Single points, in VASP unless another code is named, on r²SCAN+rVV10 structures that the learned potential PET-MAD searched, at 0 K with static nuclei. One-shot HSE06 is HSE06's energy and levels on r²SCAN+rVV10's orbitals, without self-consistency. Each member is in the lowest form that was found to keep its phase and its dopants' depth, and their sites in those needn't be alike. r²SCAN+rVV10's segregation energies, against 4 estimated from annealed surfaces (Y in ZrO2 and Al2O3, Ca in MgO and Mg in Al2O3): 143% off on average (our mark is 50%), and 3 are too large in size; 4 of 4 have the right sign. This missed our marks. Their trends across dopants, and the solution energies, are unchecked. A search with twice the effort, from another seed, found a lower form, by over 0.05 eV a cell, in 3 of 35 of the dopants' depths that keep their phase. The largest gain was 1.05 eV a cell, or 70% of their mean solution energy."], "members": [{"member": "antipolar orthorhombic (Pbca), (001)", "note": "Its record lists doubts. With the dopants in the second layer, the O vacancy has ended at or partly at the top face, so the values there include its own segregation. With the dopants in the middle, the bonds of a face's layer change by 0.45 Å, though the film passes our mark, so the values that count from it include that rearrangement. Both faces are grooved, as each outer plane has only half of its cations, in ridges. The layers here are equal groups of cations in order of height, so the top one is the ridge and half of the plane under it, and the second has the rest of that plane and half of the next. The middle has that one's other half, so a dopant there can lie as near a face as one in the second layer. Depths count from halfway up the ridge.", "r²SCAN+rVV10": 2.153, "r²SCAN": 2.11, "PBEsol": 1.852, "LDA": 2.035, "one-shot HSE06": 1.851}, {"member": "monoclinic (P2₁/c), (-111)", "note": "Its record lists doubts. With the dopants in the second layer, the O vacancy has ended at or partly at the top face, so the values there include its own segregation.", "r²SCAN+rVV10": 2.8, "r²SCAN": 2.753, "PBEsol": 2.47, "LDA": 2.691, "one-shot HSE06": 2.526}, {"member": "monoclinic (P2₁/c), (001)", "note": "Its record lists doubts. With the dopants in the second layer, the O vacancy has ended at or partly at the top face, so the values there include its own segregation.", "r²SCAN+rVV10": 2.635, "r²SCAN": 2.59, "PBEsol": 2.266, "LDA": 2.426, "one-shot HSE06": 2.314}, {"member": "monoclinic (P2₁/c), (111)", "note": "Its record lists doubts.", "r²SCAN+rVV10": 2.725, "r²SCAN": 2.69, "PBEsol": 2.416, "LDA": 2.601, "one-shot HSE06": 2.47}, {"member": "polar orthorhombic (Pca2₁), (001), with 2 × (OH⁻ added on the polarisation's positive face and H⁺ added on its negative one)", "note": "Its record lists doubts. With the dopants in the middle, the bonds of a face's layer change by 0.39 Å, though the film passes our mark, so the values that count from it include that rearrangement. Its top is the polarisation's negative face.", "r²SCAN+rVV10": 2.036, "r²SCAN": 1.98, "PBEsol": 1.761, "LDA": 1.967, "one-shot HSE06": 1.78}, {"member": "polar orthorhombic (Pca2₁), (010)", "note": "Its record lists doubts. With the dopants in the middle, the bonds of a face's layer change by 0.31 Å, though the film passes our mark, so the values that count from it include that rearrangement.", "r²SCAN+rVV10": 2.682, "r²SCAN": 2.651, "PBEsol": 2.373, "LDA": 2.553, "one-shot HSE06": 2.453}, {"member": "polar orthorhombic (Pca2₁), (100)", "note": "Its record lists doubts. With the dopants in the middle, the bonds of a face's layer change by 0.31 Å, though the film passes our mark, so the values that count from it include that rearrangement.", "r²SCAN+rVV10": 2.976, "r²SCAN": 2.883, "PBEsol": 2.565, "LDA": 2.788, "one-shot HSE06": 2.543}, {"member": "polar orthorhombic (Pca2₁), (111), with 1 × (OH⁻ added on the polarisation's positive face and H⁺ added on its negative one)", "note": "Its record lists doubts. Its top is the polarisation's negative face.", "r²SCAN+rVV10": 2.437, "r²SCAN": 2.387, "PBEsol": 2.214, "LDA": 2.421, "one-shot HSE06": 2.207}, {"member": "tetragonal (P4₂/nmc), (101)", "note": "Its record lists doubts. With the dopants in the middle, the bonds of a face's layer change by 0.37 Å, though the film passes our mark, so the values that count from it include that rearrangement.", "r²SCAN+rVV10": 2.663, "r²SCAN": 2.572, "PBEsol": 2.366, "LDA": 2.651, "one-shot HSE06": 2.35}], "agreement": {"margin": 0.03, "all methods": {"on_each_member's_sign": {"agree": 9, "disagree": 0}, "on_each_pair's_order": {"agree": 30, "disagree": 2, "too_close_to_tell": 4}}, "r²SCAN against r²SCAN+rVV10": {"on_each_member's_sign": {"agree": 9, "disagree": 0}, "on_each_pair's_order": {"agree": 34, "disagree": 0, "too_close_to_tell": 2}, "mean_difference": -0.0546, "mean_absolute_difference_as_percent_of_the_mean_size": 2.1, "mean_absolute_difference_in_changes_between_members_as_percent_of_their_mean_size": 7.1}, "PBEsol against r²SCAN+rVV10": {"on_each_member's_sign": {"agree": 9, "disagree": 0}, "on_each_pair's_order": {"agree": 34, "disagree": 0, "too_close_to_tell": 2}, "mean_difference": -0.314, "mean_absolute_difference_as_percent_of_the_mean_size": 12.2, "mean_absolute_difference_in_changes_between_members_as_percent_of_their_mean_size": 17.5}, "LDA against r²SCAN+rVV10": {"on_each_member's_sign": {"agree": 9, "disagree": 0}, "on_each_pair's_order": {"agree": 32, "disagree": 1, "too_close_to_tell": 3}, "mean_difference": -0.108, "mean_absolute_difference_as_percent_of_the_mean_size": 4.2, "mean_absolute_difference_in_changes_between_members_as_percent_of_their_mean_size": 22.8}, "one-shot HSE06 against r²SCAN+rVV10": {"on_each_member's_sign": {"agree": 9, "disagree": 0}, "on_each_pair's_order": {"agree": 32, "disagree": 0, "too_close_to_tell": 4}, "mean_difference": -0.29, "mean_absolute_difference_as_percent_of_the_mean_size": 11.3, "mean_absolute_difference_in_changes_between_members_as_percent_of_their_mean_size": 19.8}}}, {"quantity": "the change in the top's vacuum level over the bottom's, with the dopants in the top layer, in eV", "methods_and_checks": [{"for": ["antipolar orthorhombic (Pbca), (001)", "monoclinic (P2₁/c), (-111)", "monoclinic (P2₁/c), (001)", "monoclinic (P2₁/c), (111)", "polar orthorhombic (Pca2₁), (010)", "polar orthorhombic (Pca2₁), (100)", "tetragonal (P4₂/nmc), (101)"], "about": "Single points, in VASP unless another code is named, on r²SCAN+rVV10 structures that the learned potential PET-MAD searched, at 0 K with static nuclei. One-shot HSE06 is HSE06's energy and levels on r²SCAN+rVV10's orbitals, without self-consistency. Each member is in the lowest form that was found to keep its phase and its dopants' depth, and their sites in those needn't be alike. It hasn't been checked against measurements. A search with twice the effort, from another seed, found a lower form, by over 0.05 eV a cell, in 3 of 35 of the dopants' depths that keep their phase. The largest gain was 1.05 eV a cell, or 70% of their mean solution energy. A doped film often has several nearly tied forms, and which is lowest can change the vacuum's step by 1 eV, or as much as its whole size."}, {"for": ["polar orthorhombic (Pca2₁), (001), with 2 × (OH⁻ added on the polarisation's positive face and H⁺ added on its negative one)", "polar orthorhombic (Pca2₁), (111), with 1 × (OH⁻ added on the polarisation's positive face and H⁺ added on its negative one)"], "about": "Single points, in VASP unless another code is named, on r²SCAN+rVV10 structures that the learned potential PET-MAD searched, at 0 K with static nuclei. One-shot HSE06 is HSE06's energy and levels on r²SCAN+rVV10's orbitals, without self-consistency. Each member is in the lowest form that was found to keep its phase and its dopants' depth, and their sites in those needn't be alike. It hasn't been checked against measurements. A search with twice the effort, from another seed, found a lower form, by over 0.05 eV a cell, in 3 of 35 of the dopants' depths that keep their phase. The largest gain was 1.05 eV a cell, or 70% of their mean solution energy. With hydrogen on the faces, the levels depend on which of several nearly tied arrangements is lowest. In 33 of our first 94 watered films with several forms, those within 0.1 eV of each other differed by over 0.5 eV in the vacuum's step, and by up to 1.9 eV, or 30% of an ionisation energy. A doped film often has several nearly tied forms, and which is lowest can change the vacuum's step by 1 eV, or as much as its whole size."}], "members": [{"member": "antipolar orthorhombic (Pbca), (001)", "note": "Its record lists doubts. With the dopants in the second layer, the O vacancy has ended at or partly at the top face, so the values there include its own segregation. With the dopants in the middle, the bonds of a face's layer change by 0.45 Å, though the film passes our mark, so the values that count from it include that rearrangement. Both faces are grooved, as each outer plane has only half of its cations, in ridges. The layers here are equal groups of cations in order of height, so the top one is the ridge and half of the plane under it, and the second has the rest of that plane and half of the next. The middle has that one's other half, so a dopant there can lie as near a face as one in the second layer. Depths count from halfway up the ridge.", "r²SCAN+rVV10": -1.05, "r²SCAN": -1.06, "PBEsol": -0.97, "LDA": -0.97}, {"member": "monoclinic (P2₁/c), (-111)", "note": "Its record lists doubts. With the dopants in the second layer, the O vacancy has ended at or partly at the top face, so the values there include its own segregation.", "r²SCAN+rVV10": -0.91, "r²SCAN": -0.92, "PBEsol": -0.84, "LDA": -0.84}, {"member": "monoclinic (P2₁/c), (001)", "note": "Its record lists doubts. With the dopants in the second layer, the O vacancy has ended at or partly at the top face, so the values there include its own segregation. "}, {"member": "monoclinic (P2₁/c), (111)", "note": "Its record lists doubts.", "r²SCAN+rVV10": -0.77, "r²SCAN": -0.78, "PBEsol": -0.72, "LDA": -0.71}, {"member": "polar orthorhombic (Pca2₁), (001), with 2 × (OH⁻ added on the polarisation's positive face and H⁺ added on its negative one)", "note": "Its record lists doubts. With the dopants in the middle, the bonds of a face's layer change by 0.39 Å, though the film passes our mark, so the values that count from it include that rearrangement. Its top is the polarisation's negative face.", "r²SCAN+rVV10": 1.06, "r²SCAN": 1.05, "PBEsol": 1.01, "LDA": 1.03}, {"member": "polar orthorhombic (Pca2₁), (010)", "note": "Its record lists doubts. With the dopants in the middle, the bonds of a face's layer change by 0.31 Å, though the film passes our mark, so the values that count from it include that rearrangement.", "r²SCAN+rVV10": -1.03, "r²SCAN": -1.04, "PBEsol": -0.94, "LDA": -0.94}, {"member": "polar orthorhombic (Pca2₁), (100)", "note": "Its record lists doubts. With the dopants in the middle, the bonds of a face's layer change by 0.31 Å, though the film passes our mark, so the values that count from it include that rearrangement.", "r²SCAN+rVV10": 0.13, "r²SCAN": 0.13, "PBEsol": 0.1, "LDA": 0.1}, {"member": "polar orthorhombic (Pca2₁), (111), with 1 × (OH⁻ added on the polarisation's positive face and H⁺ added on its negative one)", "note": "Its record lists doubts. Its top is the polarisation's negative face.", "r²SCAN+rVV10": 0.3, "r²SCAN": 0.3, "PBEsol": 0.28, "LDA": 0.26}, {"member": "tetragonal (P4₂/nmc), (101)", "note": "Its record lists doubts. With the dopants in the middle, the bonds of a face's layer change by 0.37 Å, though the film passes our mark, so the values that count from it include that rearrangement.", "r²SCAN+rVV10": 0.22, "r²SCAN": 0.22, "PBEsol": 0.18, "LDA": 0.16}]}, {"quantity": "the segregation energy from the middle to the bottom layer, in eV for each atom of the first-named dopant", "methods_and_checks": ["Single points, in VASP unless another code is named, on r²SCAN+rVV10 structures that the learned potential PET-MAD searched, at 0 K with static nuclei. One-shot HSE06 is HSE06's energy and levels on r²SCAN+rVV10's orbitals, without self-consistency. Each member is in the lowest form that was found to keep its phase and its dopants' depth, and their sites in those needn't be alike. r²SCAN+rVV10's segregation energies, against 4 estimated from annealed surfaces (Y in ZrO2 and Al2O3, Ca in MgO and Mg in Al2O3): 143% off on average (our mark is 50%), and 3 are too large in size; 4 of 4 have the right sign. This missed our marks. Their trends across dopants, and the solution energies, are unchecked. A search with twice the effort, from another seed, found a lower form, by over 0.05 eV a cell, in 3 of 35 of the dopants' depths that keep their phase. The largest gain was 1.05 eV a cell, or 70% of their mean solution energy."], "members": [{"member": "polar orthorhombic (Pca2₁), (001), with 2 × (OH⁻ added on the polarisation's positive face and H⁺ added on its negative one)", "note": "Its record lists doubts. With the dopants in the middle, the bonds of a face's layer change by 0.39 Å, though the film passes our mark, so the values that count from it include that rearrangement. Its top is the polarisation's negative face.", "r²SCAN+rVV10": -0.732, "r²SCAN": -0.735, "PBEsol": -0.656, "LDA": -0.657, "one-shot HSE06": -0.698}, {"member": "polar orthorhombic (Pca2₁), (111), with 1 × (OH⁻ added on the polarisation's positive face and H⁺ added on its negative one)", "note": "Its record lists doubts. Its top is the polarisation's negative face.", "r²SCAN+rVV10": -1.029, "r²SCAN": -1.024, "PBEsol": -0.898, "LDA": -0.89, "one-shot HSE06": -1.006}], "agreement": {"margin": 0.03, "all methods": {"on_each_member's_sign": {"agree": 2, "disagree": 0}, "on_each_pair's_order": {"agree": 1, "disagree": 0}}, "r²SCAN against r²SCAN+rVV10": {"on_each_member's_sign": {"agree": 2, "disagree": 0}, "on_each_pair's_order": {"agree": 1, "disagree": 0}, "mean_difference": 0.001, "mean_absolute_difference_as_percent_of_the_mean_size": 0.5, "mean_absolute_difference_in_changes_between_members_as_percent_of_their_mean_size": 2.7}, "PBEsol against r²SCAN+rVV10": {"on_each_member's_sign": {"agree": 2, "disagree": 0}, "on_each_pair's_order": {"agree": 1, "disagree": 0}, "mean_difference": 0.103, "mean_absolute_difference_as_percent_of_the_mean_size": 11.8, "mean_absolute_difference_in_changes_between_members_as_percent_of_their_mean_size": 18.5}, "LDA against r²SCAN+rVV10": {"on_each_member's_sign": {"agree": 2, "disagree": 0}, "on_each_pair's_order": {"agree": 1, "disagree": 0}, "mean_difference": 0.107, "mean_absolute_difference_as_percent_of_the_mean_size": 12.2, "mean_absolute_difference_in_changes_between_members_as_percent_of_their_mean_size": 21.5}, "one-shot HSE06 against r²SCAN+rVV10": {"on_each_member's_sign": {"agree": 2, "disagree": 0}, "on_each_pair's_order": {"agree": 1, "disagree": 0}, "mean_difference": 0.0285, "mean_absolute_difference_as_percent_of_the_mean_size": 3.2, "mean_absolute_difference_in_changes_between_members_as_percent_of_their_mean_size": 3.7}}}]}